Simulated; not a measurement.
{"formula": "PtAuZn6", "space_group": "C2/m", "property": "electric field gradients and quadrupole couplings", "method": {"name": "r²SCAN", "program": "dft", "known_error": "These runs use's own PAW data, which differ from the ground state's."}, "notes": ["The gradients are for atoms at rest. Vzz is the tensor's principal value of largest size. A coupling is the size of eQVzz/h, for the isotope's tabulated quadrupole moment Q (Stone, IAEA, INDC(NDS)-0833, 2021). A site's number counts its element's sites in the structure's order.", "Spin–orbit coupling is left out, which can move the gradients at and beside Pt and Au. In our tests it moved some heavy elements' by next to nothing, and Bi's in Bi₂Se₃ by over half.", "We haven't compared a gradient at Pt with measurement, so the known error doesn't cover it."], "caution": "Some of these results are doubtful; see the notes after them.", "values": {"sites": {"Pt": {"Vzz_1e21_V_per_m2": -10.6, "asymmetry": 0.5}, "Au": {"Vzz_1e21_V_per_m2": -10.4, "asymmetry": 0.52, "Vzz_axis": "at 41° to its shortest bond (to Zn)", "isotope": "197Au", "quadrupole_coupling_size_MHz": 137, "highest_NQR_line_MHz": 71.8}, "Zn1": {"Vzz_1e21_V_per_m2": -4.17, "asymmetry": 0.32, "isotope": "67Zn", "quadrupole_coupling_size_MHz": 12.3, "highest_NQR_line_MHz": 3.62}, "Zn2": {"Vzz_1e21_V_per_m2": -4.44, "asymmetry": 0.24, "isotope": "67Zn", "quadrupole_coupling_size_MHz": 13.1, "highest_NQR_line_MHz": 3.88}, "Zn3": {"Vzz_1e21_V_per_m2": 4.63, "asymmetry": 0.35, "isotope": "67Zn", "quadrupole_coupling_size_MHz": 13.7, "highest_NQR_line_MHz": 4.0}}}, "structure": {"cell": {"a": 11.78, "b": 4.574, "c": 4.804, "beta": 114.19}, "sites": [["Pt", "2a", 0, 0, 0], ["Au", "2d", 0, 0.5, 0.5], ["Zn", "4i", 0.1269, 0, 0.5919], ["Zn", "4i", 0.245, 0, 0.1845], ["Zn", "4i", 0.3743, 0, 0.8465]], "relaxed_in": "r²SCAN", "starting_structure": "a calculated one from the Alexandria database"}, "ground_state": {"method": "r²SCAN", "program": "dft", "energy_above_hull_meV_per_atom": 83, "magnetic_order": "none"}, "notes_on_the_results": {"notes": ["By Löwdin's projections in the DFT code, Au's d orbitals hold 9.78 electrons, and dxy + dx²−y² − (dxz + dyz)/2 − dz² is +0.02, with z along the axis of Vzz. These counts move charge from anions to cations, so they compare only between sites with like neighbours, and to about 0.03 electron. A positive imbalance makes Vzz more positive, but uneven p orbitals, which aren't counted, often outweigh it.", "The gradient at Pt is what is left of large parts that cancel.", "The gradient at Au is less sure than the known error says. Those of linear gold(I) were 11 to 38% too small, and those of square-planar gold(III) up to 1.9 mm/s off, most of all where the measured one is near zero.", "At Pt, Zn1, Zn2 and Zn3, a coarser mesh of k-points may change the gradient by up to a quarter, or by 0.04 × 10²¹ V/m² where it is small."]}, "run_times": {"this_property": ["r²SCAN single point with electric field gradients (8 atoms, 3,672 k-points): 63 s on 16 vCPUs (Intel Xeon).", "r²SCAN single point with electric field gradients on a coarser k-mesh as a check (8 atoms, 1,620 k-points): 94 s on 4 vCPUs (Intel Xeon).", "r²SCAN single point (8 atoms, 864 k-points): 18 s on 16 vCPUs (AMD EPYC).", "Together these used 28 vCPU-minutes."]}}